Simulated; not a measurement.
{"formula": "ScHf5Fe6", "space_group": "Immm", "property": "magnetic ground state among collinear orders", "method": {"name": "r²SCAN", "program": "dft", "known_error": "On metals of V to Ni other than oxides and halides in our tests, it told rightly whether a magnet has a net moment or is an antiferromagnet in 82 of 96, made strong magnets' net moments 14% too large on average, and gave moments to 13 of 22 that have no magnetic order. Its competing phases and elements may have used any of our builds. Put on one zero, their energies agreed within 0.13 meV per atom in nine of ten, but about one magnetic run in fifty ended in another state."}, "notes": ["The values leave out spin–orbit coupling.", "r²SCAN puts the magnetic metals Cr, Fe and Co too low in energy beside many of their compounds, so one that has been made can seem unstable, most of all where that element is among its competing phases."], "values": {"magnetic_order": "none", "kind_of_order_is_decided_in_this_method": true, "net_moment_μB_per_formula_unit": 0.0}, "structure": {"cell": {"a": 4.408, "b": 6.235, "c": 13.224}, "sites": [["Sc", "2a", 0, 0, 0], ["Hf", "2d", 0.5, 0, 0.5], ["Hf", "4i", 0, 0, 0.3331], ["Hf", "4j", 0.5, 0, 0.1647], ["Fe", "4h", 0, 0.2457, 0.5], ["Fe", "8l", 0, 0.2522, 0.1683]], "relaxed_in": "r²SCAN", "starting_structure": "a calculated one from the Alexandria database"}, "ground_state": {"method": "r²SCAN", "program": "dft", "energy_above_hull_meV_per_atom": 95}, "notes_on_the_results": {"notes": ["No lower state came from starting with parallel or opposed spins."]}}